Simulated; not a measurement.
{"formula": "BaTm2CuO5", "space_group": "Pnma", "property": "the electronic and static permittivities, Born charges and optical vibrations at Γ", "method": {"name": "the dielectric response, starting from the crystal as relaxed in HSE06+D3", "program": "Our DFT code and perhaps", "run_in": "HSE06", "as_run": ["Our DFT code calculated the response to a field by perturbation theory in HSE06, for the relaxed crystal, in its magnetic order and averaged over that order's domains."], "by_quantity": ["birefringence: HSE06, of the electrons alone, at long wavelengths; in size", "refractive index: HSE06, of the electrons alone, at long wavelengths"], "in_general": "Perturbation theory gives the electronic permittivity and, except in most magnets, the Born charges. Where it can't take the ground state's functional, another stands in. Harmonic vibrations give the ions' part. Against measurements, r²SCAN's electronic permittivity was typically 5% off (HSE06's 2%), at worst 31% high or 66% low, and the top frequency 3%. Across 120 crystals, r²SCAN's static permittivity was typically 4% off below 20, and 21% above. Our DFT code gives the electrons' response and force constants. A repeat uses VASP. Our own scripts take slopes where runs give only forces or Berry phases, impose symmetry and sum rules, find the modes, and apply Gonze and Lee's formulas.", "caveats": ["Our PAW files hold the 4f electrons of Tm in the core, as those of a trivalent ion, so its 4f moments and levels are left out unless a method treats that shell by name."]}, "values": {"electronic_permittivity": 4.2, "static_permittivity": null, "refractive_index": 2.05, "birefringence": 0.055, "lowest_optical_vibration_at_Γ_in_cm⁻¹": null, "highest_vibration_at_Γ_without_the_longitudinal_shift_in_cm⁻¹": null, "highest_vibration_at_Γ_with_the_longitudinal_shift_in_cm⁻¹": null}, "structure": {"cell": {"a": 11.891, "b": 5.539, "c": 6.959}, "sites": [["Ba", "4c", 0.0956, 0.25, 0.0712], ["Tm", "4c", 0.2115, 0.25, 0.6182], ["Tm", "4c", 0.426, 0.25, 0.898], ["Cu", "4c", 0.3398, 0.25, 0.2872], ["O", "4c", 0.3989, 0.25, 0.5838], ["O", "8d", 0.067, 0.5049, 0.6646], ["O", "8d", 0.227, 0.0026, 0.3596]], "relaxed_in": "HSE06+D3", "starting_structure": "a calculated one from the Materials Project"}, "notes_on_the_results": {"notes": ["Our DFT code calculated the response to a field by perturbation theory in HSE06, for the relaxed crystal, in its magnetic order and averaged over that order's domains.", "Electronic permittivity ε∞, with the ions held: 4.29 along a, 4.25 along b and 4.06 along c, with a mean of 4.20. Well below the gap and above the vibrations, the mean gives a refractive index of 2.050, and the birefringence is 0.055.", "Born charges in e, as means over directions, with their range over an element's sites: Ba +2.81, Tm +3.64 to +3.93, Cu +1.74, O −2.59 to −2.36.", "The run for the vibrations at Γ was stopped at our time limit, so neither they nor the static permittivity are given."]}, "run_times": {"this_calculation": ["Our DFT code, HSE06+D3 DFPT Γ-point phonons with their ground state, unfinished (72 atoms, 4 k-points, spin-polarised): 15 h on 32 vCPUs (Intel Xeon).", "Our DFT code, HSE06 single point (72 atoms, 6 k-points, spin-polarised): 4.8 h on 16 vCPUs (AMD EPYC).", "Our DFT code, HSE06 DFPT permittivity and Born charges with their ground state (72 atoms, 6 k-points, spin-polarised): 6.3 h on 32 vCPUs (AMD EPYC).", "Together these used 758 vCPU-hours."]}}